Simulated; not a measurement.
{"formula": "Cs2Li2TiSe4", "space_group": "C222", "property": "relaxed structure and formation energy", "method": {"name": "r²SCAN+rVV10", "program": "dft"}, "notes": ["A learned potential took the relaxation's first steps, and DFT finished it. No distortion of lower symmetry was looked for, except any that an order of spins or orbitals brings, so the crystal may be unstable against one.", "The hull is built from a list of measured and predicted phases of these elements, in the same method. Most of those were relaxed by a learned potential and then loosely by DFT, which in a few left the potential's cell as it was.", "In our tests the cohesive energies of 22 transition metals missed by 0.4 eV per atom on average, and a compound carries its elements' errors in proportion.", "A label such as Li1 counts that element's sites, in the structure's order.", "The formation energy is relative to bcc Cs, bcc Li, ω-Ti (lower in r²SCAN+rVV10 than its usual form) and trigonal Se.", "The gap in r²SCAN+rVV10 is typically 20 to 30% too narrow, by our tests."], "structure": {"cell": {"a": 6.212, "b": 13.933, "c": 6.195}, "sites": [["Cs", "4k", 0.25, 0.25, 0.2701], ["Li", "2a", 0, 0, 0], ["Li", "2c", 0.5, 0, 0.5], ["Ti", "2b", 0, 0.5, 0], ["Se", "8l", 0.2263, 0.4042, 0.7754]], "relaxed_in": "r²SCAN+rVV10", "before_relaxation": {"source": "a calculated one, made by putting other elements into a structure from the Materials Project or the Crystallography Open Database and relaxing it with the learned potential PET-OMat", "space_group": "C222", "cell": {"a": 6.304, "b": 14.445, "c": 6.288}, "sites": [["Cs", "4k", 0.25, 0.25, 0.2599], ["Li", "2a", 0, 0, 0], ["Li", "2c", 0.5, 0, 0.5], ["Ti", "2b", 0, 0.5, 0], ["Se", "8l", 0.2231, 0.4059, 0.7779]]}}, "values": {"formation_energy_eV_per_atom": -1.511, "energy_above_hull_meV_per_atom": 0, "cohesive_energy_eV_per_atom": 3.79, "band_gap_eV": 2.18, "gap_is_direct": false, "least_direct_gap_eV": 2.29, "density_g_per_cm3": 3.99, "volume_Å3_per_atom": 29.79, "magnetic_order": "none", "dimensions_of_bonding": 3, "is_polar": false, "nearest_neighbours_Å": {"Ti–Se": 2.39, "Li–Se": 2.57, "Cs–Se": 3.67}, "neighbours": {"Cs": "8 Se at 3.67 to 3.91 Å [CsSe₈ cube]", "Li1": "4 Se at 2.57 Å [LiSe₄ tetrahedron, angles 97 to 117°]", "Li2": "4 Se at 2.58 Å [LiSe₄ tetrahedron, angles 97 to 118°]", "Ti": "4 Se at 2.39 Å [TiSe₄ tetrahedron]", "Se": "1 Ti at 2.39 Å, 2 Li at 2.57 and 2.58 Å and 4 Cs at 3.67 to 3.91 Å"}, "shortest_distances_of_other_pairs_Å": {"Li–Ti": 3.1}, "lowest_mixture_of_other_formulas": [{"formula": "Cs2TiSe3", "space_group": "Cmcm", "share_of_atoms": 0.667, "formation_energy_eV_per_atom": -1.516, "structure_is_by_analogy": true}, {"formula": "Li2Se", "space_group": "Fm-3m", "share_of_atoms": 0.333, "formation_energy_eV_per_atom": -1.42, "structure_is_from": "the Materials Project"}], "energy_above_that_mixture_meV_per_atom": -27}, "notes_on_the_results": {"notes": ["Through its 4 Se, each Li shares edges with 2 Ti, and corners with 4 Li (Li–Se–Li 117°). Through its 4 Se, Ti shares edges with 4 Li. That count leaves out Cs.", "Another structure of this formula, one built by analogy with a form of Cs₂Cu₂TiSe₄, in space group P4_2/mcm, lies 2 meV per atom below the crystal, which counts as a tie, and has nearly the same volume.", "No moments survive from a start with parallel spins.", "The band gap is indirect, from the zone-boundary point k = (0, 0, 0.5) to Γ. The least direct gap lies at the zone-boundary point k = (0, 0, 0.5). Here k is in the reciprocal axes of the conventional cell."], "on_the_method": {"known_error": "On compounds with a large volume per atom in our tests, it missed measured formation enthalpies by 0.06 eV per atom and volumes by 1.7% on average. Its competing phases and elements may have used any of our builds. Put on one zero, their energies agreed within 0.13 meV per atom in nine of ten, but about one magnetic run in fifty ended in another state."}}, "run_times": {"relaxation_and_ground_state": ["The learned potential PET-MAD, first guess at the structure, which DFT may not use (9 atoms): 12 s on 4 vCPUs (AMD EPYC).", "r²SCAN+rVV10 single point, 2 runs (9 atoms): 21 s (36 k-points, spin-polarised) and 30 s (144 k-points) on 4 vCPUs (Intel Xeon).", "r²SCAN+rVV10 relaxation (9 atoms, 36 k-points, 5 steps): 12 s on 4 vCPUs (AMD EPYC).", "r²SCAN+rVV10 single point with band energies (9 atoms, 36 k-points, bands at 64 k-points): 5 s on 16 vCPUs (AMD EPYC).", "r²SCAN+rVV10 single point with band energies, 2 runs (9 atoms, 36 k-points): 7 s (bands at 7 k-points) and 8 s (bands at 16 k-points) on 4 vCPUs (AMD EPYC).", "Together these used 7.3 vCPU-minutes."]}}